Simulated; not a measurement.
{"formula": "NdHo3S6", "space_group": "P2_1/m", "property": "electronic permittivity and Born charges", "method": {"name": "HSE06 perturbation theory, with the ions held, on the structure from r²SCAN", "program": "our DFT code", "known_error": "In our tests of HSE06 on 19 crystals without moments, the electronic permittivity was typically 2% from the measured one, and at worst 35% too low, but no tested crystal had 4f in the core."}, "notes": ["The indices and the reflectance, at normal incidence, hold well below the gap and above the vibrations, and the polarisability is by Clausius and Mossotti's relation. A single permittivity is a mean over directions, and the single index and the reflectance follow from the mean electronic permittivity. The principal indices are listed lowest first, and the birefringence is their spread.", "Tensors have x along a and y in the plane of a and b, and a Born tensor is that of the atom at its site's listed position, with a row for each direction of the field. An element's sites are numbered in the structure's order.", "The structure's stability wasn't tested in HSE06.", "The remaining notes are on the crystal's structure and ground state.", "Nd and Ho are calculated as trivalent, with their 4f electrons held in the core, so those moments and levels are left out. Their PAW files are pslibrary's, regenerated with an added f projector that was set by agreement with VASP.", "The gap in r²SCAN is typically 20 to 30% too narrow, by our tests."], "caution": "Some of these results are doubtful; see the notes after them.", "values": {"electronic_permittivity": 6.05, "refractive_index": 2.46, "principal_refractive_indices": [2.435, 2.469, 2.475], "birefringence": 0.04, "reflectance_below_the_gap": 0.178, "electronic_polarisability_Å3_per_formula_unit": 35.0, "electronic_permittivity_tensor": [[5.95, 0, -0.06], [0, 6.1, 0], [-0.06, 0, 6.11]], "born_charges_e": [{"site": "Nd", "mean": 3.88, "tensor": [[3.76, 0, -0.18], [0, 4.02, 0], [-0.34, 0, 3.86]]}, {"site": "Ho1", "mean": 3.88, "tensor": [[3.86, 0, -0.27], [0, 4.27, 0], [-0.08, 0, 3.52]]}, {"site": "Ho2", "mean": 3.92, "tensor": [[3.08, 0, 0.33], [0, 4.15, 0], [0.12, 0, 4.53]]}, {"site": "Ho3", "mean": 3.73, "tensor": [[3.9, 0, 0.1], [0, 3.59, 0], [0.38, 0, 3.7]]}, {"site": "S1", "mean": -2.52, "tensor": [[-2.33, 0, -0.32], [0, -2.94, 0], [-0.33, 0, -2.3]]}, {"site": "S2", "mean": -2.67, "tensor": [[-3.17, 0, -0.05], [0, -2.37, 0], [-0.03, 0, -2.48]]}, {"site": "S3", "mean": -2.47, "tensor": [[-2.58, 0, 0.42], [0, -2.28, 0], [0.26, 0, -2.54]]}, {"site": "S4", "mean": -2.61, "tensor": [[-2.75, 0, -0.43], [0, -3.01, 0], [-0.22, 0, -2.07]]}, {"site": "S5", "mean": -2.54, "tensor": [[-1.85, 0, 0.2], [0, -2.52, 0], [0.24, 0, -3.23]]}, {"site": "S6", "mean": -2.61, "tensor": [[-1.93, 0, 0.2], [0, -2.91, 0], [0.01, 0, -2.99]]}]}, "structure": {"cell": {"a": 11.026, "b": 3.967, "c": 11.301, "beta": 108.79}, "sites": [["Nd", "2e", 0.0488, 0.25, 0.1946], ["Ho", "2e", 0.1614, 0.25, 0.5866], ["Ho", "2e", 0.4405, 0.25, 0.3326], ["Ho", "2e", 0.6802, 0.25, 0.0021], ["S", "2e", 0.1178, 0.25, 0.9633], ["S", "2e", 0.3949, 0.25, 0.5589], ["S", "2e", 0.4777, 0.25, 0.1118], ["S", "2e", 0.7354, 0.25, 0.7724], ["S", "2e", 0.8036, 0.25, 0.2513], ["S", "2e", 0.918, 0.25, 0.5938]], "relaxed_in": "r²SCAN", "starting_structure": "a calculated one from the Materials Project"}, "ground_state": {"method": "r²SCAN", "program": "our DFT code", "energy_above_hull_meV_per_atom": 0, "magnetic_order_without_4f_moments": "none"}, "notes_on_the_results": {"notes": ["The field's k-mesh was a little too coarse. So HSE06's response is corrected by two thirds of the change that r²SCAN shows from that mesh to a converged one, since HSE06's electronic permittivity changed by about that share in our tests. Uncorrected, the mean electronic permittivity is 5.98.", "Where the gap without exact exchange is narrow or closed, as it is here, HSE06's electronic permittivity can be far off."]}, "run_times": {"this_property": ["Our DFT code, HSE06 single point (20 atoms, 18 k-points): 3.5 min on 16 vCPUs (AMD EPYC).", "Our DFT code, HSE06 DFPT permittivity and Born charges with their ground state (20 atoms, 18 k-points): 20 min on 32 vCPUs (AMD EPYC).", "Our DFT code, r²SCAN DFPT permittivity and Born charges with their ground state, 2 runs (20 atoms): 92 s (18 k-points) and 8.1 min (48 k-points, 336-point k-mesh for the field's response in a reduced basis) on 16 vCPUs (AMD EPYC).", "Together these used 14 vCPU-hours."]}}